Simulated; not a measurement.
{"material": "amorphous Mg₀.₅P₀.₅O₁.₀₇N₀.₄₆ on GaN", "family": "amorphous insulators on GaN and silicon carbide", "design": {"channel": "GaN", "host": "P", "guest": "Mg", "share": 0.5, "nitrogen": 0.3}, "what": "one periodic stack of amorphous Mg₀.₅P₀.₅O₁.₀₇N₀.₄₆ and GaN(0001), with two interfaces", "formula": "Ga120Mg26H18N146O61P26", "method": "Quenched from the melt with the learned potential PET-MAD, and partly relaxed in r²SCAN with the channel's inner planes held. The barriers use this stack's line-up, HSE06 edges for the channel, and dielectric-dependent PBE0 edges for the vibrating glass. The channel is two mirrored halves, whose backs are capped with hydrogen and face each other across a gap.", "check_against_measurements": {"summary": "Barriers for holes were compared with 18 photoemission values from three groups, mostly of simple oxides on GaN. A change of insulator within one group's values was 0.63 eV off, against 1.03 eV for predicting no change, but among the metal oxides alone it was hardly better than predicting no change. Barriers for electrons failed the same check (1.6 eV off, no better than no change), and oxynitrides, the interface's own dipole and the other properties are unchecked.", "properties": {"barrier for holes": {"bar": "missed, with an error in a change of 0.63 eV, where 0.5 was allowed and predicting no change gives 1.03", "least_change_taken_as_resolved": "0.65 eV"}}, "failed": {"barrier for electrons": "an error in a change of 1.63 eV, against a bar of 0.50 and 1.60 for predicting no change"}}, "known_limit": "Against 12 measured cases on GaN and SiC, ten of this method's conduction edges were within about 0.8 eV, as often high as low. MgO's was about 3 eV too low, and that of an oxide of Al and Ti 1.5 eV too high. So a change in the barrier for electrons between insulators was no better than predicting none.", "caveats": ["By our own rule, a cell is partly crystallised if its cations' strongest Bragg peak is over half a perfect crystal's. Glassy ones have 0.15 to 0.4 of it, and some lie between.", "The hybrid's gaps of these glasses can miss those of real films by about 2 eV either way. Silica's is 9.9 eV against a measured 8.9 (Afanas'ev and Stesmans, 2000), and MgO's barriers on GaN are 2.3 eV for holes and 0.1 for electrons, against a measured 1.2 and 2.8 (Supardan and colleagues, 2019)."], "why_null": "On GaN, this method put the conduction edge about 3 eV too low for MgO, and 1.5 eV too high for an oxide of Al and Ti, so it gives no barrier for electrons for insulators like those.", "against_photoemission": "This very pair wasn't compared. In the check's MgO on GaN, the insulator's conduction edge over the channel's valence edge is 2.91 eV below one group's measured value, and the barrier for holes is 1.12 eV above one group's measured value. Nitrogen moves the valence edge, and this design may miss by another amount.", "quench_ps": 13.8, "partly_crystallised": false, "strongest_bragg_peak_of_the_cations": 0.153, "barriers_ev": {"electrons": null, "holes": 0.268}, "r2scan_gap_at_one_k_point_ev": 0.781, "largest_force_left_ev_angstrom": 0.139, "structure_from_learned_potential": {"lattice_angstrom": [[9.567, 5.524, 0.0], [-9.567, 5.524, 0.0], [0.0, 0.0, 47.559]], "sites_fractional": [["Ga", 0.0046, 0.5053, 0.5895], ["Ga", 0.1761, 0.8356, 0.5884], ["Ga", 0.0135, 0.0177, 0.5903], ["Ga", 0.1793, 0.3461, 0.5883], ["Ga", 0.3409, 0.6709, 0.587], ["Ga", 0.3427, 0.175, 0.5888], ["Ga", 0.5096, 0.5111, 0.5886], ["Ga", 0.6764, 0.8425, 0.5899], ["Ga", 0.5072, 0.013, 0.5898], ["Ga", 0.6794, 0.34, 0.5895], ["Ga", 0.8347, 0.6727, 0.5876], ["Ga", 0.8293, 0.1642, 0.5924], ["N", 0.1711, 0.6687, 0.575], ["N", 0.3369, 0.0053, 0.5764], ["N", 0.177, 0.1772, 0.5753], ["N", 0.3427, 0.5075, 0.574], ["N", 0.5073, 0.8434, 0.5778], ["N", 0.5105, 0.3419, 0.5774], ["N", 0.6727, 0.6766, 0.5745], ["N", 0.8444, 0.0084, 0.5769], ["N", 0.6729, 0.171, 0.5746], ["N", 0.8431, 0.5106, 0.5758], ["N", 0.0085, 0.8433, 0.5794], ["N", 0.002, 0.3347, 0.5794], ["Ga", 0.1667, 0.6663, 0.5344], ["Ga", 0.3345, 0.001, 0.535], ["Ga", 0.1679, 0.1678, 0.5347], ["Ga", 0.3345, 0.5005, 0.5339], ["Ga", 0.5017, 0.8354, 0.5355], ["Ga", 0.5018, 0.3347, 0.5355], ["Ga", 0.6667, 0.6679, 0.5343], ["Ga", 0.8348, 0.0016, 0.5356], ["Ga", 0.6677, 0.167, 0.5348], ["Ga", 0.8343, 0.5006, 0.5349], ["Ga", 0.0012, 0.8351, 0.5356], ["Ga", 0.9992, 0.3325, 0.5361], ["N", 0.0, 0.5, 0.5219], ["N", 0.1667, 0.8333, 0.5219], ["N", 0.0, 0.0, 0.5219], ["N", 0.1667, 0.3333, 0.5219], ["N", 0.3333, 0.6667, 0.5219], ["N", 0.3333, 0.1667, 0.5219], ["N", 0.5, 0.5, 0.5219], ["N", 0.6667, 0.8333, 0.5219], ["N", 0.5, 0.0, 0.5219], ["N", 0.6667, 0.3333, 0.5219], ["N", 0.8333, 0.6667, 0.5219], ["N", 0.8333, 0.1667, 0.5219], ["Ga", 0.0, 0.5, 0.4807], ["Ga", 0.1667, 0.8333, 0.4807], ["Ga", 0.0, 0.0, 0.4807], ["Ga", 0.1667, 0.3333, 0.4807], ["Ga", 0.3333, 0.6667, 0.4807], ["Ga", 0.3333, 0.1667, 0.4807], ["Ga", 0.5, 0.5, 0.4807], ["Ga", 0.6667, 0.8333, 0.4807], ["Ga", 0.5, 0.0, 0.4807], ["Ga", 0.6667, 0.3333, 0.4807], ["Ga", 0.8333, 0.6667, 0.4807], ["Ga", 0.8333, 0.1667, 0.4807], ["N", 0.1667, 0.6667, 0.4673], ["N", 0.3333, 1.0, 0.4673], ["N", 0.1667, 0.1667, 0.4673], ["N", 0.3333, 0.5, 0.4673], ["N", 0.5, 0.8333, 0.4673], ["N", 0.5, 0.3333, 0.4673], ["N", 0.6667, 0.6667, 0.4673], ["N", 0.8333, 1.0, 0.4673], ["N", 0.6667, 0.1667, 0.4673], ["N", 0.8333, 0.5, 0.4673], ["N", 0.0, 0.8333, 0.4673], ["N", 1.0, 0.3333, 0.4673], ["Ga", 0.1667, 0.6667, 0.4261], ["Ga", 0.3333, 1.0, 0.4261], ["Ga", 0.1667, 0.1667, 0.4261], ["Ga", 0.3333, 0.5, 0.4261], ["Ga", 0.5, 0.8333, 0.4261], ["Ga", 0.5, 0.3333, 0.4261], ["Ga", 0.6667, 0.6667, 0.4261], ["Ga", 0.8333, 1.0, 0.4261], ["Ga", 0.6667, 0.1667, 0.4261], ["Ga", 0.8333, 0.5, 0.4261], ["Ga", 0.0, 0.8333, 0.4261], ["Ga", 1.0, 0.3333, 0.4261], ["N", 0.0, 0.5, 0.4127], ["N", 0.1667, 0.8333, 0.4127], ["N", 0.0, 0.0, 0.4127], ["N", 0.1667, 0.3333, 0.4127], ["N", 0.3333, 0.6667, 0.4127], ["N", 0.3333, 0.1667, 0.4127], ["N", 0.5, 0.5, 0.4127], ["N", 0.6667, 0.8333, 0.4127], ["N", 0.5, 0.0, 0.4127], ["N", 0.6667, 0.3333, 0.4127], ["N", 0.8333, 0.6667, 0.4127], ["N", 0.8333, 0.1667, 0.4127], ["Ga", 0.0, 0.5, 0.3715], ["Ga", 0.1667, 0.8333, 0.3715], ["Ga", 0.0, 0.0, 0.3715], ["Ga", 0.1667, 0.3333, 0.3715], ["Ga", 0.3333, 0.6667, 0.3715], ["Ga", 0.3333, 0.1667, 0.3715], ["Ga", 0.5, 0.5, 0.3715], ["Ga", 0.6667, 0.8333, 0.3715], ["Ga", 0.5, 0.0, 0.3715], ["Ga", 0.6667, 0.3333, 0.3715], ["Ga", 0.8333, 0.6667, 0.3715], ["Ga", 0.8333, 0.1667, 0.3715], ["N", 0.1667, 0.6667, 0.3581], ["N", 0.3333, 1.0, 0.3581], ["N", 0.1667, 0.1667, 0.3581], ["N", 0.3333, 0.5, 0.3581], ["N", 0.5, 0.8333, 0.3581], ["N", 0.5, 0.3333, 0.3581], ["N", 0.6667, 0.6667, 0.3581], ["N", 0.8333, 1.0, 0.3581], ["N", 0.6667, 0.1667, 0.3581], ["N", 0.8333, 0.5, 0.3581], ["N", 0.0, 0.8333, 0.3581], ["N", 1.0, 0.3333, 0.3581], ["H", 0.3333, 1.0, 0.3366], ["H", 0.1667, 0.1667, 0.3366], ["H", 0.3333, 0.5, 0.3366], ["H", 0.5, 0.8333, 0.3366], ["H", 0.6667, 0.6667, 0.3366], ["H", 0.6667, 0.1667, 0.3366], ["H", 0.8333, 0.5, 0.3366], ["H", 0.0, 0.8333, 0.3366], ["H", 1.0, 0.3333, 0.3366], ["Ga", 0.9994, 0.4937, 0.9984], ["Ga", 0.1613, 0.8256, 0.0012], ["Ga", 0.9948, 0.0015, 0.0011], ["Ga", 0.164, 0.3303, 0.0016], ["Ga", 0.3293, 0.6621, 0.9977], ["Ga", 0.3185, 0.1554, 0.9989], ["Ga", 0.4981, 0.4955, 0.0018], ["Ga", 0.6576, 0.8298, 0.9981], ["Ga", 0.4878, 0.994, 0.0026], ["Ga", 0.6605, 0.328, 0.0005], ["Ga", 0.8264, 0.6591, 0.9988], ["Ga", 0.8287, 0.1649, 0.9984], ["N", 0.1623, 0.6606, 0.0132], ["N", 0.3234, 0.9948, 0.0146], ["N", 0.1633, 0.1653, 0.0147], ["N", 0.333, 0.4982, 0.014], ["N", 0.4914, 0.8291, 0.0133], ["N", 0.4893, 0.3227, 0.0131], ["N", 0.6643, 0.6665, 0.0134], ["N", 0.8245, 0.9967, 0.0124], ["N", 0.6592, 0.1606, 0.0126], ["N", 0.8324, 0.493, 0.0131], ["N", 0.9944, 0.8302, 0.0117], ["N", 0.9942, 0.3276, 0.0133], ["Ga", 0.1666, 0.6653, 0.0543], ["Ga", 0.332, 0.9999, 0.0553], ["Ga", 0.1672, 0.1671, 0.0552], ["Ga", 0.3337, 0.5005, 0.0547], ["Ga", 0.4987, 0.8317, 0.0544], ["Ga", 0.4981, 0.3315, 0.0545], ["Ga", 0.667, 0.6674, 0.0544], ["Ga", 0.8315, 0.9997, 0.054], ["Ga", 0.6665, 0.1663, 0.0544], ["Ga", 0.8342, 0.4993, 0.0542], ["Ga", 0.999, 0.8327, 0.0541], ["Ga", 0.999, 0.3329, 0.0544], ["N", 0.0, 0.5, 0.0681], ["N", 0.1667, 0.8333, 0.0681], ["N", 0.0, 0.0, 0.0681], ["N", 0.1667, 0.3333, 0.0681], ["N", 0.3333, 0.6667, 0.0681], ["N", 0.3333, 0.1667, 0.0681], ["N", 0.5, 0.5, 0.0681], ["N", 0.6667, 0.8333, 0.0681], ["N", 0.5, 0.0, 0.0681], ["N", 0.6667, 0.3333, 0.0681], ["N", 0.8333, 0.6667, 0.0681], ["N", 0.8333, 0.1667, 0.0681], ["Ga", 0.0, 0.5, 0.1092], ["Ga", 0.1667, 0.8333, 0.1092], ["Ga", 0.0, 0.0, 0.1092], ["Ga", 0.1667, 0.3333, 0.1092], ["Ga", 0.3333, 0.6667, 0.1092], ["Ga", 0.3333, 0.1667, 0.1092], ["Ga", 0.5, 0.5, 0.1092], ["Ga", 0.6667, 0.8333, 0.1092], ["Ga", 0.5, 0.0, 0.1092], ["Ga", 0.6667, 0.3333, 0.1092], ["Ga", 0.8333, 0.6667, 0.1092], ["Ga", 0.8333, 0.1667, 0.1092], ["N", 0.1667, 0.6667, 0.1227], ["N", 0.3333, 1.0, 0.1227], ["N", 0.1667, 0.1667, 0.1227], ["N", 0.3333, 0.5, 0.1227], ["N", 0.5, 0.8333, 0.1227], ["N", 0.5, 0.3333, 0.1227], ["N", 0.6667, 0.6667, 0.1227], ["N", 0.8333, 1.0, 0.1227], ["N", 0.6667, 0.1667, 0.1227], ["N", 0.8333, 0.5, 0.1227], ["N", 0.0, 0.8333, 0.1227], ["N", 1.0, 0.3333, 0.1227], ["Ga", 0.1667, 0.6667, 0.1638], ["Ga", 0.3333, 1.0, 0.1638], ["Ga", 0.1667, 0.1667, 0.1638], ["Ga", 0.3333, 0.5, 0.1638], ["Ga", 0.5, 0.8333, 0.1638], ["Ga", 0.5, 0.3333, 0.1638], ["Ga", 0.6667, 0.6667, 0.1638], ["Ga", 0.8333, 1.0, 0.1638], ["Ga", 0.6667, 0.1667, 0.1638], ["Ga", 0.8333, 0.5, 0.1638], ["Ga", 0.0, 0.8333, 0.1638], ["Ga", 1.0, 0.3333, 0.1638], ["N", 0.0, 0.5, 0.1773], ["N", 0.1667, 0.8333, 0.1773], ["N", 0.0, 0.0, 0.1773], ["N", 0.1667, 0.3333, 0.1773], ["N", 0.3333, 0.6667, 0.1773], ["N", 0.3333, 0.1667, 0.1773], ["N", 0.5, 0.5, 0.1773], ["N", 0.6667, 0.8333, 0.1773], ["N", 0.5, 0.0, 0.1773], ["N", 0.6667, 0.3333, 0.1773], ["N", 0.8333, 0.6667, 0.1773], ["N", 0.8333, 0.1667, 0.1773], ["Ga", 0.0, 0.5, 0.2184], ["Ga", 0.1667, 0.8333, 0.2184], ["Ga", 0.0, 0.0, 0.2184], ["Ga", 0.1667, 0.3333, 0.2184], ["Ga", 0.3333, 0.6667, 0.2184], ["Ga", 0.3333, 0.1667, 0.2184], ["Ga", 0.5, 0.5, 0.2184], ["Ga", 0.6667, 0.8333, 0.2184], ["Ga", 0.5, 0.0, 0.2184], ["Ga", 0.6667, 0.3333, 0.2184], ["Ga", 0.8333, 0.6667, 0.2184], ["Ga", 0.8333, 0.1667, 0.2184], ["N", 0.1667, 0.6667, 0.2319], ["N", 0.3333, 1.0, 0.2319], ["N", 0.1667, 0.1667, 0.2319], ["N", 0.3333, 0.5, 0.2319], ["N", 0.5, 0.8333, 0.2319], ["N", 0.5, 0.3333, 0.2319], ["N", 0.6667, 0.6667, 0.2319], ["N", 0.8333, 1.0, 0.2319], ["N", 0.6667, 0.1667, 0.2319], ["N", 0.8333, 0.5, 0.2319], ["N", 0.0, 0.8333, 0.2319], ["N", 1.0, 0.3333, 0.2319], ["H", 0.3333, 1.0, 0.2533], ["H", 0.1667, 0.1667, 0.2533], ["H", 0.3333, 0.5, 0.2533], ["H", 0.5, 0.8333, 0.2533], ["H", 0.6667, 0.6667, 0.2533], ["H", 0.6667, 0.1667, 0.2533], ["H", 0.8333, 0.5, 0.2533], ["H", 0.0, 0.8333, 0.2533], ["H", 1.0, 0.3333, 0.2533], ["P", 0.6613, 0.1811, 0.6398], ["N", 0.2435, 0.368, 0.6276], ["O", 0.0083, 0.8866, 0.9377], ["O", 0.3794, 0.0235, 0.6981], ["O", 0.1786, 0.4549, 0.9178], ["O", 0.0464, 0.4986, 0.9589], ["N", 0.892, 0.1298, 0.8261], ["O", 0.4375, 0.9828, 0.9624], ["Mg", 0.8808, 0.9427, 0.9085], ["N", 0.2571, 0.0801, 0.9597], ["P", 0.046, 0.6635, 0.8724], ["P", 0.9091, 0.2584, 0.807], ["N", 0.1871, 0.9067, 0.7929], ["P", 0.5072, 0.6239, 0.8689], ["O", 0.0668, 0.0597, 0.77], ["P", 0.6658, 0.4862, 0.9509], ["P", 0.9864, 0.1283, 0.8524], ["N", 0.6105, 0.5532, 0.8651], ["N", 0.9054, 0.5628, 0.691], ["N", 0.5926, 0.8257, 0.7974], ["O", 0.9563, 0.438, 0.7341], ["O", 0.096, 0.0861, 0.8435], ["P", 0.8077, 0.9981, 0.71], ["P", 0.4188, 0.7576, 0.7967], ["O", 0.3148, 0.2879, 0.8038], ["Mg", 0.4696, 0.2747, 0.7872], ["O", 0.368, 0.2565, 0.8824], ["P", 0.2118, 0.2154, 0.6396], ["O", 0.1041, 0.6171, 0.8126], ["N", 0.1157, 0.11, 0.9126], ["Mg", 0.4051, 0.348, 0.8449], ["O", 0.8104, 0.7978, 0.7842], ["Mg", 0.2622, 0.8961, 0.6669], ["N", 0.3182, 0.6296, 0.9583], ["O", 0.3206, 0.1785, 0.6284], ["O", 0.0652, 0.0965, 0.6291], ["P", 0.2996, 0.9645, 0.9487], ["O", 0.7817, 0.6388, 0.6258], ["O", 0.6014, 0.2007, 0.8698], ["O", 0.2457, 0.9047, 0.7404], ["Mg", 0.2388, 0.578, 0.8345], ["O", 0.3652, 0.5187, 0.8544], ["N", 0.8087, 0.6136, 0.9605], ["O", 0.559, 0.407, 0.758], ["O", 0.2207, 0.8098, 0.6267], ["O", 0.0497, 0.3313, 0.7908], ["O", 0.5926, 0.0747, 0.8257], ["O", 0.5661, 0.7724, 0.8588], ["N", 0.9554, 0.0204, 0.7212], ["O", 0.367, 0.5305, 0.6727], ["Mg", 0.9448, 0.2706, 0.749], ["Mg", 0.5427, 0.2537, 0.9037], ["O", 0.7735, 0.1133, 0.7197], ["N", 0.8403, 0.0071, 0.6753], ["O", 0.7839, 0.7321, 0.9034], ["Mg", 0.9862, 0.703, 0.9381], ["O", 0.5112, 0.0796, 0.6266], ["O", 0.8137, 0.1995, 0.9606], ["Mg", 0.7263, 0.5481, 0.8332], ["O", 0.4684, 0.5029, 0.7206], ["P", 0.2375, 0.9917, 0.7139], ["P", 0.6514, 0.5924, 0.8989], ["P", 0.9492, 0.5332, 0.8208], ["O", 0.5784, 0.9121, 0.6667], ["O", 0.8022, 0.1889, 0.7815], ["P", 0.7201, 0.9628, 0.6518], ["Mg", 0.6936, 0.9569, 0.8419], ["Mg", 0.5807, 0.0469, 0.6981], ["O", 0.1824, 0.8178, 0.9601], ["O", 0.4381, 0.0934, 0.7721], ["O", 0.6758, 0.859, 0.7168], ["O", 0.9988, 0.6309, 0.9026], ["Mg", 0.2394, 0.387, 0.7801], ["Mg", 0.2332, 0.3093, 0.9001], ["P", 0.1022, 0.0458, 0.9426], ["Mg", 0.6044, 0.0363, 0.7854], ["N", 0.7355, 0.3333, 0.626], ["O", 0.8747, 0.2975, 0.9107], ["Mg", 0.5545, 0.6792, 0.697], ["N", 0.8885, 0.3693, 0.8241], ["O", 0.0197, 0.0776, 0.965], ["P", 0.6814, 0.6825, 0.6422], ["Mg", 0.0325, 0.4127, 0.8896], ["N", 0.7051, 0.6799, 0.6737], ["Mg", 0.2317, 0.0481, 0.8836], ["N", 0.3085, 0.6288, 0.6268], ["O", 0.2076, 0.2178, 0.6715], ["O", 0.3698, 0.7808, 0.8257], ["N", 0.1373, 0.2859, 0.7392], ["N", 0.115, 0.9035, 0.6914], ["P", 0.5858, 0.5363, 0.7427], ["Mg", 0.2898, 0.335, 0.7088], ["P", 0.9462, 0.5547, 0.7212], ["O", 0.3699, 0.057, 0.8437], ["P", 0.3623, 0.5245, 0.6411], ["O", 0.7258, 0.6182, 0.7292], ["O", 0.8692, 0.0061, 0.8693], ["O", 0.1392, 0.8227, 0.8663], ["Mg", 0.5729, 0.9457, 0.9396], ["N", 0.5092, 0.6108, 0.9033], ["N", 0.517, 0.5653, 0.6279], ["N", 0.7122, 0.839, 0.6295], ["O", 0.0695, 0.2716, 0.868], ["O", 0.3354, 0.597, 0.7926], ["O", 0.612, 0.6011, 0.8106], ["P", 0.779, 0.1761, 0.9286], ["Mg", 0.0378, 0.0337, 0.6813], ["P", 0.3118, 0.9386, 0.7723], ["O", 0.0403, 0.5544, 0.63], ["O", 0.8633, 0.5688, 0.7995], ["O", 0.633, 0.3405, 0.9619], ["O", 0.5684, 0.6441, 0.7621], ["N", 0.9185, 0.5932, 0.85], ["N", 0.7503, 0.0972, 0.6303], ["Mg", 0.837, 0.4988, 0.6525], ["O", 0.2127, 0.6948, 0.6708], ["Mg", 0.4942, 0.6438, 0.9443], ["O", 0.7693, 0.0341, 0.9211], ["P", 0.1922, 0.664, 0.6401], ["P", 0.6555, 0.722, 0.7904], ["Mg", 0.1652, 0.085, 0.8052], ["P", 0.1798, 0.4897, 0.9498], ["P", 0.0962, 0.1245, 0.7409], ["O", 0.1716, 0.3566, 0.9632], ["O", 0.3148, 0.9735, 0.9169], ["O", 0.535, 0.503, 0.9618], ["P", 0.5314, 0.155, 0.8418], ["Mg", 0.2444, 0.8582, 0.8307], ["O", 0.1353, 0.5893, 0.8676], ["N", 0.2346, 0.1277, 0.7253], ["O", 0.6194, 0.8249, 0.9606], ["O", 0.5544, 0.2899, 0.8251], ["Mg", 0.8758, 0.7317, 0.7022], ["O", 0.6251, 0.14, 0.9245], ["O", 0.9816, 0.6787, 0.74], ["N", 0.402, 0.8573, 0.7738], ["N", 0.6449, 0.4645, 0.9169], ["Mg", 0.9697, 0.7544, 0.7788], ["O", 0.6536, 0.1946, 0.6712]]}, "structure_after_r2scan": {"lattice_angstrom": [[9.567, 5.524, 0.0], [-9.567, 5.524, 0.0], [0.0, 0.0, 47.559]], "sites_fractional": [["Ga", 0.0038, 0.5032, 0.59], ["Ga", 0.1753, 0.8328, 0.5892], ["Ga", 0.012, 0.0153, 0.5904], ["Ga", 0.1774, 0.3437, 0.5889], ["Ga", 0.3397, 0.6688, 0.5878], ["Ga", 0.341, 0.1729, 0.5895], ["Ga", 0.5075, 0.5089, 0.5883], ["Ga", 0.6742, 0.8394, 0.5902], ["Ga", 0.5058, 0.0116, 0.5905], ["Ga", 0.6776, 0.3392, 0.5909], ["Ga", 0.834, 0.6705, 0.5871], ["Ga", 0.8274, 0.1614, 0.5933], ["N", 0.171, 0.6672, 0.5751], ["N", 0.3356, 0.0036, 0.5767], ["N", 0.1759, 0.1757, 0.5754], ["N", 0.3405, 0.5054, 0.5741], ["N", 0.5059, 0.8418, 0.5779], ["N", 0.5083, 0.3397, 0.5774], ["N", 0.6711, 0.6749, 0.5742], ["N", 0.8421, 0.006, 0.5771], ["N", 0.6722, 0.1709, 0.5753], ["N", 0.8417, 0.5072, 0.5759], ["N", 0.0083, 0.8415, 0.5792], ["N", 0.0004, 0.3321, 0.5792], ["Ga", 0.1668, 0.6661, 0.5347], ["Ga", 0.3342, 0.0008, 0.5354], ["Ga", 0.168, 0.168, 0.5349], ["Ga", 0.3341, 0.5004, 0.5341], ["Ga", 0.5014, 0.8353, 0.5358], ["Ga", 0.5016, 0.3343, 0.5358], ["Ga", 0.6665, 0.6678, 0.5343], ["Ga", 0.8345, 0.0015, 0.5359], ["Ga", 0.6678, 0.1673, 0.5354], ["Ga", 0.8341, 0.4999, 0.5351], ["Ga", 0.0016, 0.8352, 0.5358], ["Ga", 0.9989, 0.3322, 0.5364], ["N", 0.0, 0.5, 0.5219], ["N", 0.1667, 0.8333, 0.5219], ["N", 0.0, 0.0, 0.5219], ["N", 0.1667, 0.3333, 0.5219], ["N", 0.3333, 0.6667, 0.5219], ["N", 0.3333, 0.1667, 0.5219], ["N", 0.5, 0.5, 0.5219], ["N", 0.6667, 0.8333, 0.5219], ["N", 0.5, 0.0, 0.5219], ["N", 0.6667, 0.3333, 0.5219], ["N", 0.8333, 0.6667, 0.5219], ["N", 0.8333, 0.1667, 0.5219], ["Ga", 0.0, 0.5, 0.4807], ["Ga", 0.1667, 0.8333, 0.4807], ["Ga", 0.0, 0.0, 0.4807], ["Ga", 0.1667, 0.3333, 0.4807], ["Ga", 0.3333, 0.6667, 0.4807], ["Ga", 0.3333, 0.1667, 0.4807], ["Ga", 0.5, 0.5, 0.4807], ["Ga", 0.6667, 0.8333, 0.4807], ["Ga", 0.5, 0.0, 0.4807], ["Ga", 0.6667, 0.3333, 0.4807], ["Ga", 0.8333, 0.6667, 0.4807], ["Ga", 0.8333, 0.1667, 0.4807], ["N", 0.1667, 0.6667, 0.4673], ["N", 0.3333, 1.0, 0.4673], ["N", 0.1667, 0.1667, 0.4673], ["N", 0.3333, 0.5, 0.4673], ["N", 0.5, 0.8333, 0.4673], ["N", 0.5, 0.3333, 0.4673], ["N", 0.6667, 0.6667, 0.4673], ["N", 0.8333, 1.0, 0.4673], ["N", 0.6667, 0.1667, 0.4673], ["N", 0.8333, 0.5, 0.4673], ["N", 0.0, 0.8333, 0.4673], ["N", 1.0, 0.3333, 0.4673], ["Ga", 0.1667, 0.6667, 0.4261], ["Ga", 0.3333, 1.0, 0.4261], ["Ga", 0.1667, 0.1667, 0.4261], ["Ga", 0.3333, 0.5, 0.4261], ["Ga", 0.5, 0.8333, 0.4261], ["Ga", 0.5, 0.3333, 0.4261], ["Ga", 0.6667, 0.6667, 0.4261], ["Ga", 0.8333, 1.0, 0.4261], ["Ga", 0.6667, 0.1667, 0.4261], ["Ga", 0.8333, 0.5, 0.4261], ["Ga", 0.0, 0.8333, 0.4261], ["Ga", 1.0, 0.3333, 0.4261], ["N", 0.0, 0.5, 0.4127], ["N", 0.1667, 0.8333, 0.4127], ["N", 0.0, 0.0, 0.4127], ["N", 0.1667, 0.3333, 0.4127], ["N", 0.3333, 0.6667, 0.4127], ["N", 0.3333, 0.1667, 0.4127], ["N", 0.5, 0.5, 0.4127], ["N", 0.6667, 0.8333, 0.4127], ["N", 0.5, 0.0, 0.4127], ["N", 0.6667, 0.3333, 0.4127], ["N", 0.8333, 0.6667, 0.4127], ["N", 0.8333, 0.1667, 0.4127], ["Ga", 0.0, 0.5, 0.3715], ["Ga", 0.1667, 0.8333, 0.3715], ["Ga", 0.0, 0.0, 0.3715], ["Ga", 0.1667, 0.3333, 0.3715], ["Ga", 0.3333, 0.6667, 0.3715], ["Ga", 0.3333, 0.1667, 0.3715], ["Ga", 0.5, 0.5, 0.3715], ["Ga", 0.6667, 0.8333, 0.3715], ["Ga", 0.5, 0.0, 0.3715], ["Ga", 0.6667, 0.3333, 0.3715], ["Ga", 0.8333, 0.6667, 0.3715], ["Ga", 0.8333, 0.1667, 0.3715], ["N", 0.1667, 0.6667, 0.3581], ["N", 0.3333, 1.0, 0.3581], ["N", 0.1667, 0.1667, 0.3581], ["N", 0.3333, 0.5, 0.3581], ["N", 0.5, 0.8333, 0.3581], ["N", 0.5, 0.3333, 0.3581], ["N", 0.6667, 0.6667, 0.3581], ["N", 0.8333, 1.0, 0.3581], ["N", 0.6667, 0.1667, 0.3581], ["N", 0.8333, 0.5, 0.3581], ["N", 0.0, 0.8333, 0.3581], ["N", 1.0, 0.3333, 0.3581], ["H", 0.3333, 1.0, 0.3366], ["H", 0.1667, 0.1667, 0.3366], ["H", 0.3333, 0.5, 0.3366], ["H", 0.5, 0.8333, 0.3366], ["H", 0.6667, 0.6667, 0.3366], ["H", 0.6667, 0.1667, 0.3366], ["H", 0.8333, 0.5, 0.3366], ["H", 0.0, 0.8333, 0.3366], ["H", 1.0, 0.3333, 0.3366], ["Ga", 0.9995, 0.4906, 0.9982], ["Ga", 0.1599, 0.8232, 0.0006], ["Ga", 0.9936, 0.9996, 0.001], ["Ga", 0.1634, 0.3269, 0.002], ["Ga", 0.3269, 0.6596, 0.9976], ["Ga", 0.3173, 0.1524, 0.999], ["Ga", 0.4946, 0.4922, 0.0021], ["Ga", 0.6559, 0.8267, 0.9985], ["Ga", 0.487, 0.9926, 0.0027], ["Ga", 0.6593, 0.3253, 0.001], ["Ga", 0.825, 0.6561, 0.9988], ["Ga", 0.8273, 0.1623, 0.9988], ["N", 0.1605, 0.6583, 0.0133], ["N", 0.3223, 0.9925, 0.015], ["N", 0.1625, 0.1621, 0.0151], ["N", 0.3314, 0.4966, 0.0145], ["N", 0.4897, 0.8269, 0.0135], ["N", 0.4883, 0.3209, 0.0136], ["N", 0.6623, 0.6632, 0.0135], ["N", 0.8235, 0.9943, 0.0126], ["N", 0.6586, 0.1589, 0.0132], ["N", 0.8322, 0.4902, 0.0131], ["N", 0.9928, 0.8278, 0.0117], ["N", 0.9935, 0.3243, 0.0135], ["Ga", 0.1663, 0.6652, 0.0541], ["Ga", 0.3318, 0.9996, 0.0552], ["Ga", 0.1674, 0.1669, 0.0552], ["Ga", 0.3336, 0.5005, 0.0547], ["Ga", 0.4983, 0.8315, 0.0542], ["Ga", 0.4977, 0.3312, 0.0545], ["Ga", 0.6667, 0.6671, 0.0543], ["Ga", 0.8314, 0.9994, 0.054], ["Ga", 0.6663, 0.1661, 0.0545], ["Ga", 0.8344, 0.499, 0.054], ["Ga", 0.999, 0.8324, 0.0538], ["Ga", 0.9989, 0.3326, 0.0543], ["N", 0.0, 0.5, 0.0681], ["N", 0.1667, 0.8333, 0.0681], ["N", 0.0, 0.0, 0.0681], ["N", 0.1667, 0.3333, 0.0681], ["N", 0.3333, 0.6667, 0.0681], ["N", 0.3333, 0.1667, 0.0681], ["N", 0.5, 0.5, 0.0681], ["N", 0.6667, 0.8333, 0.0681], ["N", 0.5, 0.0, 0.0681], ["N", 0.6667, 0.3333, 0.0681], ["N", 0.8333, 0.6667, 0.0681], ["N", 0.8333, 0.1667, 0.0681], ["Ga", 0.0, 0.5, 0.1092], ["Ga", 0.1667, 0.8333, 0.1092], ["Ga", 0.0, 0.0, 0.1092], ["Ga", 0.1667, 0.3333, 0.1092], ["Ga", 0.3333, 0.6667, 0.1092], ["Ga", 0.3333, 0.1667, 0.1092], ["Ga", 0.5, 0.5, 0.1092], ["Ga", 0.6667, 0.8333, 0.1092], ["Ga", 0.5, 0.0, 0.1092], ["Ga", 0.6667, 0.3333, 0.1092], ["Ga", 0.8333, 0.6667, 0.1092], ["Ga", 0.8333, 0.1667, 0.1092], ["N", 0.1667, 0.6667, 0.1227], ["N", 0.3333, 1.0, 0.1227], ["N", 0.1667, 0.1667, 0.1227], ["N", 0.3333, 0.5, 0.1227], ["N", 0.5, 0.8333, 0.1227], ["N", 0.5, 0.3333, 0.1227], ["N", 0.6667, 0.6667, 0.1227], ["N", 0.8333, 1.0, 0.1227], ["N", 0.6667, 0.1667, 0.1227], ["N", 0.8333, 0.5, 0.1227], ["N", 0.0, 0.8333, 0.1227], ["N", 1.0, 0.3333, 0.1227], ["Ga", 0.1667, 0.6667, 0.1638], ["Ga", 0.3333, 1.0, 0.1638], ["Ga", 0.1667, 0.1667, 0.1638], ["Ga", 0.3333, 0.5, 0.1638], ["Ga", 0.5, 0.8333, 0.1638], ["Ga", 0.5, 0.3333, 0.1638], ["Ga", 0.6667, 0.6667, 0.1638], ["Ga", 0.8333, 1.0, 0.1638], ["Ga", 0.6667, 0.1667, 0.1638], ["Ga", 0.8333, 0.5, 0.1638], ["Ga", 0.0, 0.8333, 0.1638], ["Ga", 1.0, 0.3333, 0.1638], ["N", 0.0, 0.5, 0.1773], ["N", 0.1667, 0.8333, 0.1773], ["N", 0.0, 0.0, 0.1773], ["N", 0.1667, 0.3333, 0.1773], ["N", 0.3333, 0.6667, 0.1773], ["N", 0.3333, 0.1667, 0.1773], ["N", 0.5, 0.5, 0.1773], ["N", 0.6667, 0.8333, 0.1773], ["N", 0.5, 0.0, 0.1773], ["N", 0.6667, 0.3333, 0.1773], ["N", 0.8333, 0.6667, 0.1773], ["N", 0.8333, 0.1667, 0.1773], ["Ga", 0.0, 0.5, 0.2184], ["Ga", 0.1667, 0.8333, 0.2184], ["Ga", 0.0, 0.0, 0.2184], ["Ga", 0.1667, 0.3333, 0.2184], ["Ga", 0.3333, 0.6667, 0.2184], ["Ga", 0.3333, 0.1667, 0.2184], ["Ga", 0.5, 0.5, 0.2184], ["Ga", 0.6667, 0.8333, 0.2184], ["Ga", 0.5, 0.0, 0.2184], ["Ga", 0.6667, 0.3333, 0.2184], ["Ga", 0.8333, 0.6667, 0.2184], ["Ga", 0.8333, 0.1667, 0.2184], ["N", 0.1667, 0.6667, 0.2319], ["N", 0.3333, 1.0, 0.2319], ["N", 0.1667, 0.1667, 0.2319], ["N", 0.3333, 0.5, 0.2319], ["N", 0.5, 0.8333, 0.2319], ["N", 0.5, 0.3333, 0.2319], ["N", 0.6667, 0.6667, 0.2319], ["N", 0.8333, 1.0, 0.2319], ["N", 0.6667, 0.1667, 0.2319], ["N", 0.8333, 0.5, 0.2319], ["N", 0.0, 0.8333, 0.2319], ["N", 1.0, 0.3333, 0.2319], ["H", 0.3333, 1.0, 0.2533], ["H", 0.1667, 0.1667, 0.2533], ["H", 0.3333, 0.5, 0.2533], ["H", 0.5, 0.8333, 0.2533], ["H", 0.6667, 0.6667, 0.2533], ["H", 0.6667, 0.1667, 0.2533], ["H", 0.8333, 0.5, 0.2533], ["H", 0.0, 0.8333, 0.2533], ["H", 1.0, 0.3333, 0.2533], ["P", 0.652, 0.1779, 0.641], ["N", 0.2384, 0.3628, 0.6283], ["O", 0.9999, 0.8728, 0.9444], ["O", 0.3682, 0.0074, 0.6993], ["O", 0.1791, 0.4413, 0.9184], ["O", 0.0453, 0.4791, 0.96], ["N", 0.8759, 0.1236, 0.827], ["O", 0.4424, 0.9866, 0.9632], ["Mg", 0.8761, 0.942, 0.9077], ["N", 0.2546, 0.0745, 0.9602], ["P", 0.043, 0.6491, 0.8733], ["P", 0.8945, 0.2483, 0.8064], ["N", 0.18, 0.8979, 0.7942], ["P", 0.5079, 0.6191, 0.8691], ["O", 0.0516, 0.0339, 0.7699], ["P", 0.6513, 0.4725, 0.9516], ["P", 0.974, 0.1182, 0.8518], ["N", 0.6117, 0.5478, 0.8659], ["N", 0.8865, 0.5445, 0.6933], ["N", 0.5798, 0.8126, 0.7964], ["O", 0.9417, 0.4276, 0.7379], ["O", 0.0825, 0.078, 0.8419], ["P", 0.7942, 0.9784, 0.7098], ["P", 0.4063, 0.7428, 0.7964], ["O", 0.3061, 0.2781, 0.8026], ["Mg", 0.4617, 0.2611, 0.7872], ["O", 0.3601, 0.2435, 0.883], ["P", 0.2049, 0.2088, 0.6398], ["O", 0.0985, 0.6056, 0.8141], ["N", 0.1017, 0.0805, 0.9127], ["Mg", 0.4017, 0.3371, 0.8451], ["O", 0.7969, 0.7865, 0.7829], ["Mg", 0.2515, 0.8787, 0.6681], ["N", 0.316, 0.6237, 0.9586], ["O", 0.3153, 0.174, 0.6288], ["O", 0.0592, 0.0907, 0.6289], ["P", 0.3004, 0.9599, 0.9494], ["O", 0.778, 0.6388, 0.6245], ["O", 0.5937, 0.1844, 0.87], ["O", 0.2278, 0.8882, 0.7412], ["Mg", 0.2347, 0.5647, 0.835], ["O", 0.3647, 0.5105, 0.8558], ["N", 0.7932, 0.5995, 0.9615], ["O", 0.5714, 0.3977, 0.7591], ["O", 0.2138, 0.8009, 0.6274], ["O", 0.0367, 0.317, 0.791], ["O", 0.5761, 0.0556, 0.8257], ["O", 0.5638, 0.7655, 0.8583], ["N", 0.9375, 0.9898, 0.7214], ["O", 0.3689, 0.5229, 0.6729], ["Mg", 0.9259, 0.2515, 0.7489], ["Mg", 0.5369, 0.2437, 0.9032], ["O", 0.7634, 0.0947, 0.7203], ["N", 0.8319, 0.9946, 0.6753], ["O", 0.7924, 0.7195, 0.9049], ["Mg", 0.9275, 0.69, 0.9305], ["O", 0.5049, 0.0714, 0.6273], ["O", 0.8037, 0.1877, 0.9612], ["Mg", 0.7399, 0.5712, 0.8341], ["O", 0.4478, 0.4699, 0.7231], ["P", 0.2254, 0.9749, 0.7145], ["P", 0.6505, 0.585, 0.8993], ["P", 0.9423, 0.5257, 0.8211], ["O", 0.5727, 0.9123, 0.6662], ["O", 0.787, 0.1733, 0.7813], ["P", 0.7136, 0.9599, 0.6519], ["Mg", 0.6813, 0.9514, 0.8416], ["Mg", 0.5702, 0.0348, 0.699], ["O", 0.1909, 0.8155, 0.9614], ["O", 0.4274, 0.0789, 0.7717], ["O", 0.6592, 0.8406, 0.7152], ["O", 0.9973, 0.6132, 0.9037], ["Mg", 0.225, 0.3735, 0.7798], ["Mg", 0.2137, 0.2809, 0.8995], ["P", 0.0956, 0.0321, 0.944], ["Mg", 0.5892, 0.0218, 0.7849], ["N", 0.7156, 0.3326, 0.6287], ["O", 0.874, 0.2908, 0.9122], ["Mg", 0.559, 0.6491, 0.6994], ["N", 0.8706, 0.3608, 0.8219], ["O", 0.0218, 0.0796, 0.9655], ["P", 0.6758, 0.6767, 0.6413], ["Mg", 0.0317, 0.4062, 0.8912], ["N", 0.7008, 0.6534, 0.6721], ["Mg", 0.2335, 0.0289, 0.8842], ["N", 0.3105, 0.6268, 0.6275], ["O", 0.1968, 0.2059, 0.6717], ["O", 0.362, 0.767, 0.8258], ["N", 0.1141, 0.2602, 0.7394], ["N", 0.1033, 0.8859, 0.692], ["P", 0.5734, 0.5165, 0.7437], ["Mg", 0.2708, 0.3122, 0.71], ["P", 0.9278, 0.5386, 0.7234], ["O", 0.3569, 0.0308, 0.8476], ["P", 0.36, 0.5193, 0.6414], ["O", 0.7014, 0.6098, 0.7268], ["O", 0.8587, 0.9947, 0.8689], ["O", 0.1315, 0.8085, 0.8678], ["Mg", 0.5659, 0.9382, 0.9395], ["N", 0.5201, 0.6182, 0.9037], ["N", 0.5132, 0.5595, 0.6274], ["N", 0.7048, 0.8343, 0.6299], ["O", 0.0583, 0.2581, 0.8689], ["O", 0.3236, 0.5816, 0.7929], ["O", 0.6071, 0.5979, 0.8122], ["P", 0.7738, 0.1685, 0.9291], ["Mg", 0.0291, 0.0193, 0.6815], ["P", 0.2999, 0.925, 0.7727], ["O", 0.0409, 0.5419, 0.629], ["O", 0.8648, 0.5789, 0.8013], ["O", 0.6198, 0.3281, 0.9628], ["O", 0.5508, 0.6189, 0.7634], ["N", 0.9136, 0.5783, 0.8516], ["N", 0.7485, 0.0993, 0.6312], ["Mg", 0.7725, 0.4917, 0.6586], ["O", 0.2013, 0.6786, 0.6709], ["Mg", 0.491, 0.6385, 0.9444], ["O", 0.7631, 0.0258, 0.9216], ["P", 0.186, 0.6531, 0.6401], ["P", 0.6435, 0.71, 0.7902], ["Mg", 0.1571, 0.0763, 0.8049], ["P", 0.1811, 0.4792, 0.9502], ["P", 0.078, 0.1006, 0.741], ["O", 0.1833, 0.3518, 0.964], ["O", 0.3171, 0.968, 0.9178], ["O", 0.5226, 0.4918, 0.9622], ["P", 0.5158, 0.1336, 0.8428], ["Mg", 0.2322, 0.8393, 0.8312], ["O", 0.1348, 0.5785, 0.8683], ["N", 0.2196, 0.11, 0.7254], ["O", 0.6156, 0.8194, 0.9612], ["O", 0.5267, 0.261, 0.8259], ["Mg", 0.8801, 0.7292, 0.7052], ["O", 0.6218, 0.1351, 0.9245], ["O", 0.9601, 0.6656, 0.7413], ["N", 0.3864, 0.8406, 0.7736], ["N", 0.6372, 0.4546, 0.9175], ["Mg", 0.9648, 0.7584, 0.779], ["O", 0.6421, 0.1858, 0.6725]]}, "definitions": "The barrier for holes is the channel's valence edge less the insulator's, and that for electrons is the insulator's conduction edge less the channel's. By our own rule, the glass's valence edge passes over one filled level for every 20 anions, which in oxides usually puts it 0.2 to 0.7 eV under the highest, and with nitrogen can put it further. Its conduction edge passes over up to as many empty levels that are spread over fewer than ten atoms.", "run_times": ["r²SCAN and HSE06 on the channel's crystal (4 atoms): 11 s on 16 vCPUs (Intel Xeon).", "melt, quench and vibrations of the glass with PET-MAD, 6 runs (121 atoms): 2,279 to 2,844 s each on 4 vCPUs (AMD EPYC).", "r²SCAN relaxation of the glass in the DFT code, 5 runs (121 atoms): 239 to 877 s each on 16 vCPUs (Intel Xeon).", "levels of the glass in the DFT code, once with HSE06 and twice with dielectric-dependent PBE0, 5 runs (121 atoms): 383 to 745 s each on 16 vCPUs (Intel Xeon).", "r²SCAN relaxation of the glass in the DFT code, with no result: 961 s on 16 vCPUs (Intel Xeon).", "melt and quench of the insulator on the channel with PET-MAD, 10 runs (307 atoms): 834 to 2,052 s each on 16 vCPUs (AMD EPYC, Intel Xeon).", "r²SCAN relaxation of the stack in the DFT code, 10 runs (397 atoms): 475 to 2,145 s each on 16 vCPUs (Intel Xeon)."]}